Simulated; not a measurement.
{"formula": "Nb4W3Cr", "space_group": "P4/mmm", "property": "electric field gradients and quadrupole couplings", "method": {"name": "r²SCAN", "program": "dft", "known_error": "In our tests on 74 crystals, none a known magnet or with a U, 83 quadrupole couplings lay typically 10% from the measured ones, but small ones can be far off, and in four salts with nearly degenerate d orbitals Fe's Mössbauer splittings were mostly 1.6 to 3 times too large."}, "notes": ["Spin–orbit coupling is left out, which can move the gradients at and beside W. In our tests it moved some heavy elements' by next to nothing, and Bi's in Bi₂Se₃ by over half.", "The gradients are those of the magnetic state, whose order, uneven filling of the orbitals or slight distortion can give a site a gradient or an asymmetry that the structure's symmetry forbids.", "The remaining notes are on the crystal's structure and ground state.", "r²SCAN puts the magnetic metals Cr, Fe and Co too low in energy beside many of their compounds, so one that has been made can seem unstable, most of all where that element is among its competing phases.", "r²SCAN can give a metal moments that are too large, or that the real one lacks, and can choose the wrong order."], "caution": "Some of these results are doubtful; see the notes after them.", "values": {"sites": null}, "structure": {"cell": {"a": 3.201, "c": 12.79}, "sites": [["Nb", "2g", 0, 0, 0.1272], ["Nb", "2g", 0, 0, 0.3805], ["W", "1c", 0.5, 0.5, 0], ["W", "2h", 0.5, 0.5, 0.2539], ["Cr", "1d", 0.5, 0.5, 0.5]], "relaxed_in": "r²SCAN", "starting_structure": "a calculated one from the Alexandria database"}, "ground_state": {"method": "r²SCAN", "program": "dft", "energy_above_hull_meV_per_atom": 79, "magnetic_order": "antiferromagnetic", "kind_of_order_is_decided_in_this_method": false}, "notes_on_the_results": {"notes": ["The gradients are for atoms at rest. Vzz is the tensor's principal value of largest size, in 10²¹ V/m², and η its asymmetry. C_Q is the size of eQVzz/h, for ⁹³Nb, which has spin 9/2 and Q = −320 mb (Stone, IAEA, INDC(NDS)-0833, 2021). A site's number counts its element's sites in the structure's order. None is given as a value, since a gradient at Nb didn't settle.", "The gradient at Nb1 didn't settle, since its Vzz of about +0.28 changes by 0.15 on a coarser mesh of k-points.", "The gradient at Nb2 didn't settle, since its Vzz of about +0.16 changes by 0.23 on a coarser mesh of k-points.", "Vzz at other sites: W1 +1.99, W2 +0.99, Cr −0.74. Vzz at W2 is unsure, since it changes much with the k-points.", "At another element's site that isn't called unsure, a coarser mesh of k-points may change the gradient by up to a quarter, or by 0.04 × 10²¹ V/m² where it is small.", "The remaining notes are on the crystal's structure and ground state.", "The magnetic order is undecided, since the lowest states are too close to rank with confidence."]}, "run_times": {"this_property": ["r²SCAN single point with electric field gradients, 2 runs (16 atoms, spin-polarised): 52 s (324 k-points) and 75 s (784 k-points) on 16 vCPUs (Intel Xeon)."]}}